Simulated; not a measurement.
{"property": "formation energy and charge levels of a defect in a 2D semiconductor or insulator", "host": "monolayer MoSSe (Janus 2H)", "formula": "MoSSe", "defect": "Cl on a site of S", "symbol": "Cl_S", "series": ["Atoms on a site of S, in monolayer MoSSe, with what is put in changing", "Monolayers with Cl on the site of an anion, with the host changing"], "method": "Plane-wave PAW DFT in our DFT code, on a free-standing monolayer that repeats only in its plane, with no symmetry and no vibrations. r²SCAN+rVV10 made 53 rough relaxations in a cell of 48 sites at one k-point, from different sites, remade bonds, random moves and net spins, and from the lowest neutral shapes among 120 relaxations in the learned potential PET-MAD and in another. r²SCAN+rVV10 relaxed the lowest few at each charge in the main cell of 108 sites at Γ, and HSE06, which has no dispersion here, relaxed the lowest few of those, and each charge's shape at the next. r²SCAN+rVV10 also tried HSE06's lowest. rev-vdW-DF2 relaxed only r²SCAN+rVV10's lowest, or failing that HSE06's. Each of these three functionals has its own lattice, which is held. Forces were brought under 0.025 eV/Å. The charges from −2 to +2 were tried. The screened hybrid is a single point on HSE06's structure. It is r²SCAN with a share of exact exchange that follows the sheet's calculated screening, from 6% at short range to 100% at long range. Spin–orbit coupling is only in the values that name it, which are single points with any moment along the normal. Each listed charge's lowest state in the main cell was tested by our DFT code's search for lower electronic states. A charged cell is corrected to a lone defect by our own form of the dielectric-slab correction (after Komsa and others, Phys. Rev. X 4, 031044), with r²SCAN+rVV10's static polarisabilities and the far atoms' potentials.", "lab_check_and_known_error": "This kind missed its lab check for levels, sites and ionisation energies, and passed it for the type of doping. The levels were measured by tunnelling in Mo and W dichalcogenides on substrates, while these sheets are free, and are themselves uncertain by 0.1 to 0.35 eV. With spin–orbit shifts added, HSE06's one-electron levels missed 21 measured depths by 0.30 eV on average (14% of the gap, against a mark of 10%), mostly by being shallower, and ordered 87% of clearly different pairs rightly. Its charge transition levels missed 12 by 0.29 eV (15%), the screened hybrid's by 0.27 (14%), and both ordered only 55% rightly. HSE06 had the measured type of doping in 24 of 26 cases, and the site, shape or spin in 10 of 14, some of them measured on thicker crystals, and two hosts' ionisation energies missed by 3% on average. Before doubtful measurements were set aside those were 25 of 29, 10 of 15 and, for three hosts, 6%. No formation energy was checked against a measurement. In r²SCAN+rVV10, and mostly in Mo and W dichalcogenides, a cell about twice as large moved formation energies and levels by 0.02 eV on average (under 1% of the mean energy or gap), though a shallow carrier's can move by 0.2. In that functional VASP repeated 49 formation energies to 0.02 eV on average (0.7% of their mean size), and 99 levels to under 0.01 eV (0.3% of the gap). In 59 cases from across this kind, a search with three times the starts found an HSE06 state that was over 0.1 eV lower (4% of a typical gap) at 10 of 195 charges, by up to 0.85 eV, though at none in a Mo or W dichalcogenide.", "definitions": "A defect counts as named while its guests stay near their sites and no other atom leaves its own by most of a bond. Other defects of the same atoms, such as swaps, weren't searched in full. Charge transition levels are thermodynamic, between the lowest shapes and spins found at each charge, and include the weakly screened energy of charging a sheet in vacuum. Of the band gaps, only the screened hybrid's and G₀W₀'s have that energy too, so a level just beyond another method's edge (a negative depth) can be inside a free sheet's gap. The screened hybrid's depths can be a few tenths of an eV too large, as its gap is mostly wider than G₀W₀'s and lacks spin–orbit coupling. A substrate or a dielectric would narrow the gap, and make donors and acceptors shallower. A carrier spreads over the cell if its mean weight on the outer half of the atoms is over 60% of that on all. A charge that is only such a carrier isn't counted, and a method that doesn't hold a charge has no value for its levels. A defect that is positive at mid-gap acts as a donor, and one that is negative as an acceptor, while a neutral one may still be a deep trap. There two charges are given where a level lies within 0.1 eV, and a neutral defect's spread carrier counts as given up. The screening length is 2π times the in-plane polarisability. One-electron levels are Kohn–Sham eigenvalues above that method's valence band, aligned by the far atoms with no charge correction. They're among the ten bands on either side of the last filled one, less those that spread over the cell. Without spin or spin–orbit coupling each holds two electrons. HSE06's solid reservoirs have r²SCAN+rVV10's cells, which are scaled to its own minimum unless they hold layers, chains or molecules. In a limit that is rich in one of the host's elements, the monolayer sets the other's, and no further compound is considered. A method in which the monolayer is unstable against its elements has no such limits. Heights count from the bent sheet, and nearest atoms are in Å from the defect's middle, with z along the normal. Moments are Hirshfeld's. A small v is a vacancy.", "notes": ["At the charge +2, r²SCAN+rVV10 didn't hold a further hole at the defect.", "At the charge -2, HSE06 didn't hold a further electron at the defect."], "host_values": {"vacuum": "Energies count from the mean of the two faces' vacuum levels. In HSE06 that of the S face, at positive z, lies 0.78 eV above the Se face's.", "lattice_constants_Å": {"HSE06": [3.215], "r²SCAN+rVV10": [3.237], "rev-vdW-DF2": [3.236]}, "bonds_in_HSE06_Å": {"Mo–S": [2.4], "Mo–Se": [2.5]}, "band_gap_eV": {"HSE06": 2.1, "screened hybrid": 2.59, "r²SCAN+rVV10": 1.67, "rev-vdW-DF2": 1.61, "r²SCAN+rVV10 with spin–orbit coupling": 1.6, "G₀W₀ from r²SCAN, on HSE06's structure": 2.33}, "valence_band_from_the_vacuum_eV": {"HSE06": -6.07, "screened hybrid": -6.33, "r²SCAN+rVV10": -5.88, "rev-vdW-DF2": -5.86, "r²SCAN+rVV10 with spin–orbit coupling": -5.82}, "static_screening_length_in_r²SCAN+rVV10_Å": 46.3, "formation_energy_eV_per_formula_unit": {"HSE06": -2.58, "r²SCAN+rVV10": -2.38, "rev-vdW-DF2": -2.23}}, "formation_energy_when_neutral_eV": {"from Cl₂ gas and α-S": {"HSE06": 1.22, "r²SCAN+rVV10": 0.92, "rev-vdW-DF2": 1.05}}, "charge_with_the_Fermi_level_at_mid_gap": {"HSE06": "+1", "screened hybrid": "+1", "r²SCAN+rVV10": "+1", "rev-vdW-DF2": "+1"}, "charges_stable_within_the_gap": {"HSE06": [1, 0], "screened hybrid": [1, 0, -1]}, "charge_transition_levels": [{"transition": "(+1/0)", "from_the_vacuum_eV": {"HSE06": -4.71, "screened hybrid": -4.7, "r²SCAN+rVV10": -4.74, "rev-vdW-DF2": -4.73, "r²SCAN+rVV10 with spin–orbit coupling": -4.73}, "above_the_valence_band_eV": {"HSE06": 1.36, "screened hybrid": 1.64, "r²SCAN+rVV10": 1.14, "rev-vdW-DF2": 1.13, "r²SCAN+rVV10 with spin–orbit coupling": 1.08}, "below_the_conduction_band_eV": {"HSE06": 0.75, "screened hybrid": 0.96, "r²SCAN+rVV10": 0.52, "rev-vdW-DF2": 0.48, "r²SCAN+rVV10 with spin–orbit coupling": 0.52}}, {"transition": "(0/-1)", "from_the_vacuum_eV": {"HSE06": -3.92, "screened hybrid": -3.92, "r²SCAN+rVV10": -4.02, "rev-vdW-DF2": -4.03, "r²SCAN+rVV10 with spin–orbit coupling": -4.01}, "above_the_valence_band_eV": {"HSE06": 2.15, "screened hybrid": 2.42, "r²SCAN+rVV10": 1.86, "rev-vdW-DF2": 1.83, "r²SCAN+rVV10 with spin–orbit coupling": 1.8}, "below_the_conduction_band_eV": {"HSE06": -0.05, "screened hybrid": 0.17, "r²SCAN+rVV10": -0.2, "rev-vdW-DF2": -0.22, "r²SCAN+rVV10 with spin–orbit coupling": -0.2}}], "agreement_of_the_methods": "HSE06, r²SCAN+rVV10 and rev-vdW-DF2 agree on the sign of the formation energy from the elements, and span 0.30 eV, or 25% of the largest. HSE06, screened hybrid, r²SCAN+rVV10 and rev-vdW-DF2 agree on its charge at mid-gap. From the vacuum, the 4 functionals' (+1/0) levels span 0.04 eV, or 2% of HSE06's gap. From the vacuum, the 4 functionals' (0/-1) levels span 0.11 eV, or 5% of HSE06's gap.", "states": [{"charge": 1, "method": "HSE06", "net_spin_μB": 0, "structure": "One Cl lies 0.09 Å outwards from a site of S, with 3 Mo at 2.47 Å.", "Bader_charges_e": ["Cl -0.52"], "one_electron_levels_in_the_gap_eV": {"HSE06": [], "r²SCAN+rVV10 with spin–orbit coupling": ["1.47 (×4): empty"]}, "charge_correction_eV": 0.75, "nearest_atoms": ["Cl 0.00 0.00 1.71", "Mo 0.00 -1.89 0.12", "Mo -1.63 0.94 0.12", "Mo 1.63 0.94 0.12", "Se 0.00 0.00 -1.52", "S 1.62 -2.81 1.62", "S 3.24 0.00 1.62", "S 1.62 2.80 1.62", "S -3.24 0.00 1.62", "S -1.62 -2.81 1.62", "S -1.62 2.80 1.62"]}, {"charge": 0, "method": "HSE06", "net_spin_μB": 1, "structure": "One Cl lies 0.11 Å outwards from a site of S, with 3 Mo at 2.47 and 2.53 (×2) Å.", "largest_moments_μB": ["Mo 0.53", "Mo 0.52", "Mo -0.20"], "Bader_charges_e": ["Cl -0.54"], "one_electron_levels_in_the_gap_eV": {"HSE06": ["1.22: up, filled, 68% on Mo, 16% on Se, 11% on S, 5% on Cl"], "r²SCAN+rVV10 with spin–orbit coupling": ["1.30: filled"]}, "nearest_atoms": ["Cl 0.00 0.00 1.73", "Mo 0.00 -1.88 0.13", "Mo -1.71 0.92 0.12", "Mo 1.72 0.92 0.12", "Se 0.00 0.03 -1.50", "S -1.62 -2.80 1.62", "S 1.62 -2.81 1.62", "S 1.63 2.79 1.61", "S -1.63 2.79 1.61", "S -3.27 -0.03 1.64", "S 3.27 -0.03 1.65"]}, {"charge": -1, "method": "HSE06", "net_spin_μB": 2, "structure": "One Cl lies 0.11 Å outwards from a site of S, with 3 Mo at 2.55 Å.", "largest_moments_μB": ["Mo 0.69", "Mo 0.62", "Mo 0.62", "Mo -0.15", "Mo -0.15", "Cl 0.08", "Mo -0.06"], "Bader_charges_e": ["Cl -0.57"], "one_electron_levels_in_the_gap_eV": {"HSE06": ["1.29: up, filled, 68% on Mo, 16% on Se, 11% on S, 5% on Cl", "1.39: up, filled, 71% on Mo, 15% on Se, 11% on S", "0.14: down, filled, 70% on Mo, 15% on S, 14% on Se", "0.23: down, filled, 71% on Mo, 15% on Se, 12% on S"], "r²SCAN+rVV10 with spin–orbit coupling": ["1.38: filled", "1.41: filled"]}, "charge_correction_eV": 0.72, "nearest_atoms": ["Cl 0.00 0.00 1.75", "Mo 1.76 0.87 0.12", "Mo 0.13 -1.96 0.12", "Mo -1.71 0.99 0.12", "Se 0.01 -0.01 -1.48", "S 1.64 2.76 1.60", "S -1.57 -2.80 1.60", "S -1.61 2.83 1.64", "S -3.25 -0.02 1.64", "S 1.71 -2.84 1.66", "S 3.32 -0.06 1.65"], "next_states_found": [{"higher_by_eV": {"HSE06": 0.05}, "net_spin_μB": 0, "structure": "One Cl lies 0.10 Å outwards from a site of S, with 3 Mo at 2.54 Å. Its moments are opposed (a broken-symmetry state), so this isn't a true gap between multiplets."}]}], "run_times": ["r²SCAN+rVV10 single point in our DFT code (48 atoms): 18 s on 4 vCPUs (AMD EPYC).", "r²SCAN+rVV10 rough relaxations of the search, up to eight in turn, in our DFT code, 16 runs (48 atoms): 25 to 1,403 s each on 4 vCPUs (AMD EPYC, Intel Xeon).", "relaxations with a learned potential, and not DFT (48 atoms): 7 s on one shared H100.", "relaxations with the learned potential PET-MAD, and not DFT (48 atoms): 137 s on 16 vCPUs (AMD EPYC).", "r²SCAN+rVV10 single point in our DFT code, 5 runs (108 atoms): 32 to 131 s each on 16 vCPUs (AMD EPYC, Intel Xeon).", "r²SCAN+rVV10 relaxation in our DFT code, 8 runs (108 atoms): 56 to 266 s each on 16 vCPUs (AMD EPYC, Intel Xeon).", "HSE06 single point in our DFT code (108 atoms): 18 s on one H200.", "HSE06 relaxation in our DFT code, 7 runs (108 atoms): 10 to 24 s each on one H200.", "HSE06 relaxation in our DFT code (108 atoms): 820 s on 16 vCPUs (Intel Xeon).", "HSE06 relaxation in our DFT code (108 atoms): 24 s on one H100.", "HSE06 search for a lower electronic state in our DFT code, 3 runs (108 atoms): 32 to 49 s each on one H200.", "r²SCAN+rVV10 search for a lower electronic state in our DFT code, 3 runs (108 atoms): 261 to 540 s each on 16 vCPUs (AMD EPYC, Intel Xeon).", "screened hybrid single point in our DFT code (108 atoms): 24 s on one H200.", "screened hybrid single point with a search for a lower electronic state in our DFT code, 3 runs (108 atoms): 36 to 82 s each on one H200.", "rev-vdW-DF2 single point in our DFT code (108 atoms): 30 s on 16 vCPUs (AMD EPYC).", "rev-vdW-DF2 relaxation with a search for a lower electronic state in our DFT code, 3 runs (108 atoms): 88 to 211 s each on 16 vCPUs (Intel Xeon).", "r²SCAN+rVV10 spin–orbit single point in our DFT code (108 atoms): 14 s on one H200.", "r²SCAN+rVV10 spin–orbit single point with a search for a lower electronic state in our DFT code, 3 runs (108 atoms): 16 to 36 s each on one H200."]}